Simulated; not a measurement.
{"formula": "Eu(SH)I", "space_group": "P6_3mc", "property": "electric field gradients and quadrupole couplings", "method": {"name": "r²SCAN+rVV10", "program": "dft", "known_error": "In our tests on 74 crystals, none a known magnet or with a U, 83 quadrupole couplings lay typically 10% from the measured ones, but small ones can be far off, and in four salts with nearly degenerate d orbitals Fe's Mössbauer splittings were mostly 1.6 to 3 times too large."}, "notes": ["The gradients are for atoms at rest. Vzz is the tensor's principal value of largest size. A coupling is the size of eQVzz/h, for the isotope's tabulated quadrupole moment Q (Stone, IAEA, INDC(NDS)-0833, 2021).", "Spin–orbit coupling is left out, which can move the gradients at and beside Eu and I. In our tests it moved some heavy elements' by next to nothing, and Bi's in Bi₂Se₃ by over half.", "We haven't compared a gradient at Eu with measurement, so the known error doesn't cover it.", "The gradients are those of the magnetic state, whose order, uneven filling of the orbitals or slight distortion can give a site a gradient or an asymmetry that the structure's symmetry forbids. Where it makes a site's atoms differ, the largest is given. An NQR line leaves out the hyperfine field of that order, which would split it.", "Our tests had no ²H.", "The remaining notes are on the crystal's structure and ground state.", "r²SCAN can make the volume of a compound of divalent Eu 5% too small.", "r²SCAN puts europium's filled 4f states too high, so the real gap may be much wider than r²SCAN's.", "With spin–orbit coupling a gap in r²SCAN+rVV10 is usually too narrow, so it needn't be nearer the real one than the gap without.", "r²SCAN+rVV10 can choose the wrong magnetic order, or give one to a crystal that really has none."], "values": {"sites": {"Eu": {"Vzz_1e21_V_per_m2": 12.2, "asymmetry": 0.0, "isotope": "151Eu", "quadrupole_coupling_size_MHz": 267, "highest_NQR_line_MHz": 80.2}, "H": {"Vzz_1e21_V_per_m2": 2.22, "asymmetry": 0.0, "isotope": "2H", "quadrupole_coupling_size_MHz": 0.153, "highest_NQR_line_MHz": 0.115}, "S": {"Vzz_1e21_V_per_m2": 15.8, "asymmetry": 0.0, "isotope": "33S", "quadrupole_coupling_size_MHz": 26.5, "highest_NQR_line_MHz": 13.2}, "I": {"Vzz_1e21_V_per_m2": 1.11, "asymmetry": 0.0, "Vzz_axis": "along c", "isotope": "127I", "quadrupole_coupling_size_MHz": 18.4, "highest_NQR_line_MHz": 5.53}}}, "structure": {"cell": {"a": 4.808, "c": 11.178}, "sites": [["Eu", "2b", "1/3", "2/3", 0], ["H", "2a", 0, 0, 0.1936], ["S", "2a", 0, 0, 0.0735], ["I", "2b", "1/3", "2/3", 0.3212]], "relaxed_in": "r²SCAN+rVV10", "starting_structure": "a calculated one, made by putting other elements into a structure from the Materials Project or the Crystallography Open Database and relaxing it with the learned potential PET-OMat"}, "ground_state": {"method": "r²SCAN+rVV10", "program": "dft", "energy_above_hull_meV_per_atom": 31, "magnetic_order": "ferromagnetic"}, "notes_on_the_results": {"notes": ["By Löwdin's projections, I's p orbital along the axis of Vzz holds 1.77 electrons, and the two across it 1.80 each on average. These counts move charge from anions to cations, so they compare only between sites with like neighbours, and to about 0.03 electron. In our tests an imbalance of under 0.2 electron followed the gradient poorly."]}, "run_times": {"this_property": ["r²SCAN+rVV10 single point with electric field gradients (8 atoms, 256 k-points, spin-polarised): 1.8 min on 4 vCPUs (Intel Xeon).", "r²SCAN+rVV10 single point (8 atoms, 256 k-points, spin-polarised): 1.7 min on 4 vCPUs (Intel Xeon).", "Together these used 14 vCPU-minutes."]}}